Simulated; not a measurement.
{"formula": "Cr5Se8", "space_group": "C2/m", "property": "band gap", "method": {"name": "HSE06, without phonons or spin–orbit coupling", "program": "dft", "known_error": "In our tests HSE06 left no gap in two magnets that are measured to have one of about 1 eV or more."}, "notes": ["The calculation keeps the crystal's symmetry, so it could miss a gap that needs orbitals or charges to order, or atoms to pair.", "The remaining notes are on the crystal's structure and ground state.", "Without a U, r²SCAN can turn an insulating sulfide or selenide with moments into a metal, as r²SCAN did GaV₄S₈ in our tests, though most such metals had no gap in HSE06 either.", "r²SCAN can give a metal moments that are too large, or that the real one lacks, and can choose the wrong order.", "r²SCAN's large moments on Cr made several metals' volumes over 5% too large in our tests."], "caution": "The crystal's structure or ground state is in some doubt; see the notes after the results.", "values": {"band_gap_eV": 0.0}, "structure": {"cell": {"a": 18.849, "b": 3.613, "c": 9.033, "beta": 104.08}, "sites": [["Cr", "2a", 0, 0, 0], ["Cr", "4i", 0.2956, 0, 0.6591], ["Cr", "4i", 0.3436, 0, 0.0245], ["Se", "4i", 0.0862, 0, 0.8221], ["Se", "4i", 0.1698, 0, 0.4964], ["Se", "4i", 0.2379, 0, 0.1569], ["Se", "4i", 0.4248, 0, 0.8437]], "relaxed_in": "r²SCAN", "starting_structure": "a calculated one from the Open Quantum Materials Database"}, "ground_state": {"method": "r²SCAN", "program": "dft", "energy_above_hull_meV_per_atom": 14, "band_gap_eV": 0.0, "magnetic_order": "ferromagnetic"}, "notes_on_the_results": {"notes": ["It isn't counted as a half-metal in HSE06: the minority spin has a gap of 2.22 eV, but the Fermi level lies at or beyond its lower edge.", "The remaining notes are on the crystal's structure and ground state.", "Another structure of this formula, one from the Materials Project in space group C2/m too but with its atoms arranged differently, lies 9 meV per atom below the crystal."]}, "run_times": {"this_property": ["HSE06 single point with band energies (13 atoms, 60 k-points, bands at 7 k-points, spin-polarised): 13 min on 16 vCPUs (AMD EPYC).", "HSE06 single point with band energies (13 atoms, 60 k-points, bands at 7 k-points, spin-polarised): 6.8 min on 32 vCPUs (AMD EPYC).", "PBEsol+U single point, 6 runs (13 atoms, 10 k-points, spin-polarised): 11 to 18 s each on 4 vCPUs (AMD EPYC), summing to 91 s.", "PBEsol+U search for the lowest filling of the orbitals (13 atoms, 10 k-points, spin-polarised, light settings): 13 s on 4 vCPUs (AMD EPYC).", "Together these used 7.1 vCPU-hours."]}}